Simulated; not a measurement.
{"material": "amorphous SiO₂/largely crystalline HfO₂ with an oxide layer of 50% Ga and 50% Yb", "family": "dipole layers between amorphous silica and largely crystalline hafnia", "design": {"dopant": "Ga", "codopant": "Yb", "share": 50}, "added_cations_1e14_per_cm2": {"Ga": 3.63, "Yb": 3.63}, "method": "Learned potentials made this structure. NEP89 quenched the two films, and PET-MAD relaxed them, and then, with every mass set to 25 u, melted the middle of the stack at 5000 K, held it at 3200 K for 4.5 ps, cooled it to 1400 K in 9 ps and then to 100 K, and relaxed it. r²SCAN in VASP at 420 eV (PAW, Γ point, dipole correction) then relaxed it for up to 12 steps, towards 0.12 eV/Å. Atoms tagged 0 stayed where the potentials put them, and those tagged 2 moved as one body. A threshold shift is the vacuum step of a blank, which is the same stack with a layer of HfO₂, less this stack's. The learned potential is poor for open 4f shells, so it melted Lu in place of Yb, and only the DFT relaxation tells the two apart. There Yb is trivalent, with its 4f electrons held in the core, so their levels are left out of the gap. Our DFT code has no PAW file of Eu, Gd or Yb with 4f in the core, so VASP calculated these cells. The undoped ones are our DFT code's.", "check_against_measurements": "This method missed its check: for six elements, differences between mean shifts were 0.32 V off, where 0.25 was allowed and predicting no change gives 0.44. That supports a large change's direction, and not its size. The other quantities are unchecked. No measured shift was compared for Ga. No measured shift was compared for Yb.", "limits": "There is no silicon channel, gate metal or fixed charge, and the layer was put at the interface by hand. The potentials have no explicit long-range electrostatics. PET-MAD's energies favour large dipoles more than r²SCAN's do, so it probably exaggerates differences between layers. The slab's free faces can set its gap. The melt's height is fixed by an assumed volume for each oxide, which the added thickness mostly repeats.", "note": "This is one small glass. Its step scatters from glass to glass by 0.6 to 1.2 V, depending on the layer, so only the mean of many is a prediction. A state's shares are of its weight inside VASP's PAW spheres, and another division would give other shares.", "zero_of_the_shifts": "The blank only adds HfO₂ to HfO₂, which should shift nothing, yet its vacuum step lies 0.26 ± 0.05 V from that of the stack with no layer, for an unknown cause. So the zero of these shifts is unsure by about that much, and those from the blank were mostly more negative than the measured ones.", "threshold_shift_of_all_cells_V": {"mean": 0.029, "standard_error": 0.077, "cells": 128, "mean_from_the_stack_with_no_layer": 0.294}, "r2SCAN": {"vacuum_step_hafnia_less_silica_eV": -1.296, "slab_gap_eV": 4.298, "highest_filled_state_shares": {"O": 0.92, "Si": 0.0, "Hf": 0.06, "Ga": 0.01, "Yb": 0.02}, "lowest_empty_state_shares": {"O": 0.39, "Si": 0.05, "Hf": 0.18, "Ga": 0.23, "Yb": 0.16}, "threshold_shift_V": -0.33, "largest_force_left_eV_per_angstrom": 0.06, "dopants": {"Ga": {"effective_coordination_number": 4.3, "oxygen_bond_angstrom": 1.891, "share_of_its_oxygens_on_Si": 0.33, "share_of_its_oxygens_on_Hf": 0.67}, "Yb": {"effective_coordination_number": 4.77, "oxygen_bond_angstrom": 2.184, "share_of_its_oxygens_on_Si": 0.47, "share_of_its_oxygens_on_Hf": 0.63}}, "Si_O_Si_bridges": 43, "oxygens_on_one_Si": 11, "O_O_bonds": 0}, "structure_from_the_learned_potentials": {"cell_angstrom": [10.5, 10.5, 29.0], "elements": "O Si O O O O O O O O O O O Si Si Si O O Si Si O O O O Si Si O Si Si O Si O Si O O O O Si O Si Si O O O Si O O O O O Si O O O O O O O Si O Si O Si O O Si Si Si Si O O O O Hf O O O Hf O O O Hf O O Hf O O Hf Hf O O Hf O O O O Hf O O O O Hf Hf O Hf O Hf Hf O Hf O O O Hf O O Hf O O Hf O O O Hf Hf O Hf O O O O Hf Hf O O Hf O O O O O Hf O O Ga O Yb O Yb O O Yb Ga O O O O Ga O Yb Ga O O O", "tags": "10011000111011110011001000001110011011000111110101101001111000011100110012112122211122112221111112212122222121121222112122112111221221122111222111111111111111111111", "positions_angstrom": [[7.819, 6.883, 12.42], [8.002, 7.991, 6.225], [7.133, 3.147, 7.596], [7.729, 6.722, 9.718], [2.371, 6.171, 11.217], [8.863, 3.274, 5.688], [6.727, 7.056, 5.838], [1.797, 2.548, 8.675], [0.816, 8.366, 11.161], [4.09, 2.03, 20.0], [3.411, 8.076, 9.951], [3.029, 1.208, 6.761], [5.612, 8.325, 13.83], [5.532, 7.057, 14.919], [9.669, 1.783, 12.055], [4.833, 9.742, 14.034], [7.755, 9.486, 5.563], [6.931, 1.698, 5.339], [5.035, 1.918, 13.22], [2.898, 0.294, 12.16], [6.109, 5.636, 7.971], [7.339, 0.576, 7.699], [0.039, 2.396, 10.787], [2.779, 5.827, 8.577], [5.842, 5.8, 6.384], [6.678, 1.872, 8.466], [9.803, 2.257, 8.144], [6.895, 0.259, 6.141], [4.371, 9.367, 9.886], [1.794, 7.636, 13.497], [1.305, 7.094, 12.059], [10.271, 7.116, 8.356], [10.006, 3.238, 6.825], [3.468, 1.72, 12.791], [5.745, 2.878, 12.147], [5.298, 10.439, 6.143], [6.935, 4.384, 10.32], [7.012, 3.014, 11.15], [10.113, 4.796, 7.271], [2.876, 5.554, 6.977], [8.895, 7.682, 9.014], [7.031, 1.844, 10.022], [9.357, 0.16, 11.736], [5.852, 9.091, 10.456], [9.168, 6.663, 13.222], [10.216, 2.009, 13.568], [8.03, 8.326, 7.81], [5.238, 2.454, 14.757], [1.516, 6.285, 6.392], [5.405, 5.58, 14.294], [0.165, 9.854, 10.91], [4.183, 9.732, 8.309], [2.272, 10.01, 17.691], [0.881, 2.665, 6.176], [4.234, 6.1, 6.253], [9.146, 8.796, 10.183], [3.4, 9.73, 13.304], [3.684, 0.052, 10.771], [3.39, 6.478, 9.963], [3.01, 3.944, 6.783], [10.464, 6.344, 6.932], [6.355, 4.455, 5.569], [4.367, 0.51, 7.346], [10.485, 6.102, 12.371], [0.448, 0.204, 9.506], [6.424, 5.723, 9.558], [2.219, 2.569, 7.095], [7.271, 3.165, 5.983], [0.419, 1.837, 9.289], [4.958, 6.036, 10.214], [9.401, 7.14, 5.926], [5.075, 1.674, 8.249], [6.945, 7.151, 15.748], [9.243, 10.09, 23.233], [5.738, 0.4, 13.252], [0.234, 2.957, 16.111], [5.743, 8.627, 21.84], [9.256, 5.873, 19.5], [2.243, 0.85, 21.653], [2.244, 3.375, 21.841], [7.494, 0.884, 23.609], [8.31, 5.819, 16.286], [5.561, 2.19, 17.842], [4.004, 4.78, 19.357], [7.492, 7.508, 22.129], [3.991, 6.134, 23.601], [3.928, 7.173, 20.106], [0.56, 3.31, 18.244], [2.244, 10.092, 23.234], [3.994, 8.942, 23.661], [9.241, 0.844, 21.65], [5.739, 0.72, 19.552], [9.22, 9.664, 17.923], [7.522, 9.973, 19.899], [7.641, 1.577, 16.225], [7.183, 4.726, 19.214], [7.641, 3.073, 18.024], [3.993, 0.884, 23.604], [2.243, 8.625, 21.842], [7.579, 7.229, 20.038], [5.744, 6.101, 21.648], [2.193, 6.043, 19.502], [3.993, 2.259, 22.134], [9.243, 3.37, 21.845], [5.743, 4.843, 23.23], [7.49, 3.694, 23.659], [3.992, 7.51, 22.131], [9.376, 0.51, 19.564], [7.492, 8.942, 23.656], [2.565, 5.965, 16.205], [0.62, 9.955, 19.567], [0.494, 3.691, 23.659], [6.123, 10.092, 17.758], [5.744, 10.093, 23.233], [9.245, 8.621, 21.841], [0.49, 6.132, 23.609], [7.496, 8.599, 18.44], [0.398, 4.671, 19.793], [9.246, 6.094, 21.648], [2.344, 0.667, 19.452], [2.237, 6.098, 21.651], [3.994, 3.693, 23.659], [4.1, 10.032, 19.514], [0.719, 8.767, 17.744], [0.493, 7.505, 22.135], [8.842, 7.057, 17.803], [5.616, 6.035, 19.591], [2.359, 2.284, 18.129], [0.494, 8.941, 23.661], [7.492, 6.135, 23.601], [0.817, 7.212, 16.165], [2.243, 4.842, 23.232], [7.492, 2.257, 22.135], [0.381, 7.224, 19.735], [4.19, 7.334, 15.842], [0.494, 2.256, 22.133], [5.743, 3.376, 21.839], [4.088, 4.421, 16.71], [9.418, 1.9, 18.034], [0.519, 1.97, 19.97], [5.746, 0.85, 21.652], [9.243, 4.842, 23.233], [0.491, 0.882, 23.605], [9.236, 4.515, 17.766], [3.95, 3.273, 18.273], [2.054, 4.92, 14.682], [0.324, 3.978, 14.304], [2.464, 7.42, 18.009], [9.71, 1.122, 15.858], [9.174, 5.501, 14.466], [6.998, 4.315, 16.397], [7.508, 8.796, 11.626], [0.603, 8.347, 14.703], [8.32, 2.722, 12.047], [5.791, 7.445, 18.193], [1.316, 0.185, 11.932], [4.768, 10.204, 15.596], [5.367, 4.174, 15.447], [9.483, 8.126, 13.856], [4.141, 8.822, 17.66], [5.94, 0.965, 16.336], [7.486, 2.04, 19.834], [0.355, 9.791, 15.824], [1.755, 4.945, 17.748]]}, "structure_after_r2SCAN": {"cell_angstrom": [10.5, 10.5, 29.0], "elements": "O Si O O O O O O O O O O O Si Si Si O O Si Si O O O O Si Si O Si Si O Si O Si O O O O Si O Si Si O O O Si O O O O O Si O O O O O O O Si O Si O Si O O Si Si Si Si O O O O Hf O O O Hf O O O Hf O O Hf O O Hf Hf O O Hf O O O O Hf O O O O Hf Hf O Hf O Hf Hf O Hf O O O Hf O O Hf O O Hf O O O Hf Hf O Hf O O O O Hf Hf O O Hf O O O O O Hf O O Ga O Yb O Yb O O Yb Ga O O O O Ga O Yb Ga O O O", "tags": "10011000111011110011001000001110011011000111110101101001111000011100110012112122211122112221111112212122222121121222112122112111221221122111222111111111111111111111", "positions_angstrom": [[7.823, 6.936, 12.283], [8.002, 7.991, 6.225], [7.133, 3.147, 7.596], [7.762, 6.709, 9.68], [2.424, 6.114, 11.151], [8.863, 3.274, 5.688], [6.727, 7.056, 5.838], [1.797, 2.548, 8.675], [0.909, 8.379, 10.932], [4.254, 2.348, 19.595], [3.526, 8.028, 9.962], [3.029, 1.208, 6.761], [5.766, 8.52, 13.475], [5.658, 7.207, 14.535], [9.634, 1.8, 11.984], [4.896, 9.869, 13.808], [7.755, 9.486, 5.563], [6.931, 1.698, 5.339], [4.953, 2.04, 13.018], [2.826, 0.32, 12.084], [6.109, 5.636, 7.971], [7.339, 0.576, 7.699], [0.01, 2.435, 10.744], [2.779, 5.827, 8.577], [5.842, 5.8, 6.384], [6.678, 1.872, 8.466], [9.803, 2.257, 8.144], [6.895, 0.259, 6.141], [4.386, 9.381, 9.875], [1.854, 7.706, 13.284], [1.366, 7.126, 11.864], [10.271, 7.116, 8.356], [10.006, 3.238, 6.825], [3.378, 1.79, 12.653], [5.649, 3.021, 11.961], [5.298, 10.439, 6.143], [7.066, 4.381, 10.239], [7.009, 3.038, 11.092], [10.113, 4.796, 7.271], [2.876, 5.554, 6.977], [8.895, 7.682, 9.014], [7.041, 1.829, 10.015], [9.313, 0.194, 11.662], [5.882, 9.2, 10.433], [9.23, 6.776, 12.985], [10.266, 2.088, 13.443], [8.03, 8.326, 7.81], [5.248, 2.585, 14.543], [1.516, 6.285, 6.392], [5.488, 5.742, 13.895], [0.115, 9.821, 10.819], [4.183, 9.732, 8.309], [2.425, 10.272, 17.326], [0.881, 2.665, 6.176], [4.234, 6.1, 6.253], [9.16, 8.814, 10.177], [3.401, 9.802, 13.236], [3.61, 0.051, 10.706], [3.466, 6.434, 9.938], [3.01, 3.944, 6.783], [10.464, 6.344, 6.932], [6.355, 4.455, 5.569], [4.367, 0.51, 7.346], [10.518, 6.163, 12.132], [0.434, 0.224, 9.464], [6.475, 5.712, 9.54], [2.219, 2.569, 7.095], [7.271, 3.165, 5.983], [0.419, 1.846, 9.266], [5.01, 5.954, 10.218], [9.401, 7.14, 5.926], [5.075, 1.674, 8.249], [7.071, 7.308, 15.34], [9.418, 10.406, 22.809], [5.711, 0.558, 12.989], [0.379, 3.239, 15.784], [5.917, 8.943, 21.415], [9.451, 6.185, 19.11], [2.418, 1.166, 21.229], [2.418, 3.691, 21.417], [7.668, 1.2, 23.184], [8.418, 6.039, 16.004], [5.72, 2.469, 17.474], [4.154, 5.098, 18.97], [7.667, 7.824, 21.705], [4.166, 6.45, 23.176], [4.102, 7.5, 19.678], [0.712, 3.61, 17.86], [2.418, 10.408, 22.81], [4.169, 9.258, 23.236], [9.416, 1.16, 21.226], [5.906, 1.017, 19.167], [9.391, 9.942, 17.573], [7.696, 10.277, 19.542], [7.786, 1.808, 15.862], [7.277, 5.023, 18.744], [7.787, 3.33, 17.643], [4.168, 1.2, 23.18], [2.418, 8.941, 21.418], [7.742, 7.518, 19.648], [5.918, 6.417, 21.224], [2.38, 6.33, 19.089], [4.167, 2.575, 21.71], [9.417, 3.686, 21.42], [5.918, 5.159, 22.806], [7.664, 4.01, 23.235], [4.166, 7.826, 21.707], [9.545, 0.799, 19.183], [7.666, 9.258, 23.232], [2.665, 6.234, 15.798], [0.789, 10.265, 19.197], [0.669, 4.007, 23.235], [6.32, 10.381, 17.42], [5.918, 10.409, 22.809], [9.419, 8.937, 21.417], [0.665, 6.448, 23.185], [7.67, 8.903, 18.09], [0.576, 4.992, 19.411], [9.421, 6.41, 21.224], [2.5, 0.959, 19.048], [2.412, 6.414, 21.226], [4.168, 4.009, 23.235], [4.264, 10.362, 19.106], [0.887, 9.022, 17.411], [0.667, 7.821, 21.71], [8.962, 7.339, 17.437], [5.783, 6.341, 19.183], [2.502, 2.569, 17.737], [0.668, 9.257, 23.237], [7.667, 6.451, 23.176], [0.899, 7.448, 15.862], [2.417, 5.158, 22.808], [7.666, 2.573, 21.71], [0.545, 7.544, 19.285], [4.322, 7.555, 15.431], [0.668, 2.572, 21.709], [5.917, 3.692, 21.415], [4.209, 4.709, 16.346], [9.563, 2.184, 17.674], [0.683, 2.277, 19.569], [5.92, 1.166, 21.228], [9.418, 5.158, 22.809], [0.665, 1.198, 23.181], [9.376, 4.778, 17.438], [4.095, 3.562, 17.905], [2.171, 5.11, 14.34], [0.463, 4.156, 13.938], [2.64, 7.689, 17.598], [9.858, 1.367, 15.575], [9.326, 5.68, 14.252], [7.132, 4.511, 16.003], [7.494, 8.925, 11.671], [0.666, 8.576, 14.386], [8.264, 2.707, 12.05], [5.986, 7.741, 17.787], [1.242, 0.145, 11.918], [4.923, 10.343, 15.356], [5.482, 4.371, 15.102], [9.558, 8.301, 13.48], [4.305, 9.076, 17.315], [6.068, 1.223, 15.988], [7.636, 2.343, 19.447], [0.476, 10.023, 15.488], [1.904, 5.229, 17.366]]}, "run_times": ["melt and quench of 2 cells with the learned potential PET-MAD, 64 runs (164 atoms): 2,583 to 5,877 s each on 4 vCPUs (AMD EPYC, Intel Xeon).", "r²SCAN relaxation in VASP, 128 runs (164 atoms): 961 to 6,635 s each on 16 vCPUs (AMD EPYC, Intel Xeon).", "HSE06 single point in VASP, 4 runs (164 atoms): 1,147 to 1,885 s each on 16 vCPUs (AMD EPYC, Intel Xeon)."]}